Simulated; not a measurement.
{"layers_of": "CH3C", "formula": "C2H3", "series": "Only the coverage changes.", "face": "CoSi₂(111)", "about": "Part of a network of reactions for the thermal atomic layer deposition of CoSi2 on itself. The slab was cut from the crystal at rev-vdW-DF2's lattice (a = 5.349 Å), and is 10.7 Å thick, with its lowest 50% of atoms held and Si outermost. In rev-vdW-DF2 it had the lowest surface energy of 18 endings of 9 low-index faces that aren't polar, each in its smallest cell, at chemical potentials midway between those of the film's equilibria with its two neighbouring solids. In rev-vdW-DF2's tests of this slab with Cl, CO and an adatom, a finer k-mesh than the energies' moved an energy of adsorption by up to 0.02 eV (1.6%), a wider cell (where the site was the same) by 0.01 eV (1.2%), and more held layers by 0.09 eV (7.5%), where the percentages are of those energies' mean size.", "method": "Plane-wave PAW DFT in our DFT code. rev-vdW-DF2 made the structures and vibrations, from starts that learned potentials proposed, and r²SCAN+rVV10, optB88-vdW and RPBE are single points on those structures. optB88-vdW is close kin to rev-vdW-DF2, so their agreement shows little. RPBE has no dispersion, so it binds large fragments too weakly, to the slab and to each other. A star marks what is adsorbed. Energies are electronic, with no zero-point energy unless they say so. PET-MAD ran with D3 dispersion. The slab is Co36Si72, with its lowest 54 atoms held, in a cell of 1.12 nm² by 27.5 Å, with a dipole correction. Its k-mesh is 2×2 shifted for structures and 3×3 shifted for energies, which are extrapolated from a Gaussian smearing of 0.2 eV. Each energy had a search for lower electronic states. rev-vdW-DF2's also tested for a magnet, and the other methods have spin only where it found one. Each layer is the lowest that was found with every copy whole and touching the slab, and with no atom of the slab over about 1.8 Å from its site. It has to repeat with the cell, so an order that doesn't fit is missed. Copies may not come within bonding distance, of about 1.25 single bonds, except by metal, Si or B atoms, or as bare P. Nothing here tests a layer against breaking up, or against a compound of the film.", "known_errors": ["Against 9 binding energies of H, O and small molecules on Ru, Rh and Ir, derived from measurements, the mean absolute error was 0.33 eV (29% of the mean size) in rev-vdW-DF2, 0.49 (43%) in r²SCAN+rVV10, 0.33 (29%) in optB88-vdW and 0.29 (25%) in RPBE. In rev-vdW-DF2, all of them were too strong. RPBE's error is mostly that of NH₃ and two alkanes, which it binds too weakly or not at all. In rev-vdW-DF2, 7 differences between them of over 0.2 eV (0.61 on average) were 25% off, and 100% had the right sign. So rev-vdW-DF2 missed our pass mark (0.2 eV and 25%, with differences under 50% off and 85% right in sign). Trends between faces are barely tested. No measured case had a halogen, a precursor or a large ligand, or was on Mo or a compound.", "Against the 7 densest layers seen in vacuum on Ru and Rh, the mean absolute error was 0.10 of a layer (17% of the mean size) in rev-vdW-DF2, 0.14 (23%) in r²SCAN+rVV10, 0.10 (17%) in optB88-vdW and 0.08 (14%) in RPBE. Ours end where one more molecule binds by under 30 kT, partly at assumed temperatures, and Cl's and Br's were 56% and 31% too dense in rev-vdW-DF2, though slow sticking may limit the measured ones. Against 2 measured falls of binding with coverage on Ru, the mean absolute error was 0.18 eV (41% of the mean size) in rev-vdW-DF2, 0.15 (34%) in r²SCAN+rVV10, 0.18 (40%) in optB88-vdW and 0.07 (16%) in RPBE. So rev-vdW-DF2 met our pass mark (20% in the layers, and 0.2 eV and 50% in the falls). No measured case was of a large ligand, or on Mo or a compound.", "For 42 random fragments and faces, a search twice as long from another seed differed by 0.010 eV a copy on average over 216 counts (4% of their mean change with coverage), and 0.24 at worst, where no atom of the slab had moved by over 0.8 Å. Where one had, it was 0.037 eV a copy on average over 69 counts (11% of their mean change with coverage), and 0.23 at worst.", "In 54 random cases with no spin in the narrower cells, VASP's r²SCAN+rVV10 gave the changes in a copy's mean energy with coverage within 0.011 eV of this program's on average (2.4% of their mean size), and 0.05 eV at worst."], "search": "At each count the learned potential PET-MAD began 64 to 112 relaxations, of ordered and random arrangements and of changes to the lowest. Another learned potential also ranked the lowest, with short anneals. DFT relaxed up to 4 of each count, and a lower one may exist.", "reaction": "2 CH4(g) → CH3C* + 2.5 H2(g)", "how_to_read": "A further copy's energy is the mean for those added since the row before. Structures have z from the clean slab's highest atom, and leave out H. Distances between copies leave out H. Only the last listed copy vibrates, with everything else still, and it needn't be a typical one.", "clean_face_in_rev-vdW-DF2": {"sides_Å": [[11.35, 0.0], [-5.67, 9.83]], "repeats_of_its_smallest_cell": 9, "work_function_eV": 5.15, "highest_atoms_Å": "Si 0.03 2.17 -1.44; Si -1.86 5.44 -1.44; Si -3.75 8.72 -1.44; Si 3.81 2.17 -1.44; Si 1.92 5.44 -1.44; Si 0.03 8.72 -1.44; Si 7.59 2.17 -1.44; Si 5.70 5.44 -1.44; Si 3.81 8.72 -1.44; Co 1.92 1.08 -0.68; Co 0.03 4.35 -0.68; Co -1.86 7.63 -0.68; Co 5.70 1.08 -0.68; Co 3.81 4.35 -0.68; Co 1.92 7.63 -0.68; Co 9.48 1.08 -0.68; Co 7.59 4.35 -0.68; Co 5.70 7.63 -0.68; Si 11.37 -0.01 0.00; Si 9.48 3.26 0.00; Si 7.59 6.54 0.00; Si 3.80 -0.01 0.00; Si 1.91 3.26 0.00; Si 0.02 6.54 0.00; Si 7.59 -0.01 0.00; Si 5.70 3.26 0.00; Si 3.80 6.54 0.00"}, "layers": [{"copies": 1, "per_nm²": 0.9, "each_further_copy_eV": {"rev-vdW-DF2": 2.39, "r²SCAN+rVV10": 2.53, "optB88-vdW": 2.4, "RPBE": 2.95, "range": "0.56 eV, 22% of their mean size (0.14 eV without RPBE)", "signs": "agree"}, "in_rev-vdW-DF2": {"copies_by_their_bonds": {"C to 1 Co and 1 Si": 1}, "bonds_to_the_slab_Å": {"C–Co": "1.79", "C–Si": "1.85"}, "mean_bader_charge_e": -0.77, "work_function_eV": 4.61, "largest_move_of_a_slab_atom_Å": 0.23, "the_last_copy's_wavenumbers_cm-1": "67 112 162 337 431 460 909 988 1185 1312 1395 1396 2895 2942 2978", "structure_Å": "C 8.80 0.72 1.15; C 9.07 0.88 2.59"}}, {"copies": 2, "per_nm²": 1.8, "each_further_copy_eV": {"rev-vdW-DF2": 2.49, "r²SCAN+rVV10": 2.64, "optB88-vdW": 2.49, "RPBE": 3.06, "range": "0.57 eV, 21% of their mean size (0.15 eV without RPBE)", "signs": "agree"}, "mean_of_all_copies_eV": {"rev-vdW-DF2": 2.44, "r²SCAN+rVV10": 2.58, "optB88-vdW": 2.44, "RPBE": 3.0}, "in_rev-vdW-DF2": {"copies_by_their_bonds": {"C to 1 Co and 1 Si": 2}, "bonds_to_the_slab_Å": {"C–Co": "1.79 to 1.80", "C–Si": "1.84 to 1.85"}, "to_the_nearest_other_copy_Å": "5.41", "mean_bader_charge_e": -0.8, "work_function_eV": 4.2, "largest_move_of_a_slab_atom_Å": 0.23, "the_last_copy's_wavenumbers_cm-1": "62 106 168 336 434 478 910 995 1185 1311 1397 1401 2891 2937 2973", "structure_Å": "C 1.25 0.70 1.14; C 1.53 0.85 2.58; C 7.56 5.16 1.14; C 7.55 4.83 2.58"}}, {"copies": 3, "per_nm²": 2.7, "mean_of_all_copies_eV": {"rev-vdW-DF2": 2.38, "r²SCAN+rVV10": 2.59, "optB88-vdW": 2.35, "RPBE": 3.01}, "in_rev-vdW-DF2": {"copies_by_their_bonds": {"C to 1 Co and 1 Si": 2, "C to 1 Co and 2 Si": 1}, "bonds_to_the_slab_Å": {"C–Co": "1.79 to 2.05", "C–Si": "1.85 to 1.89"}, "to_the_nearest_other_copy_Å": "3.19 to 3.58", "mean_bader_charge_e": -1.05, "work_function_eV": 4.15, "largest_move_of_a_slab_atom_Å": 0.84, "the_last_copy_is_bonded": "C to 1 Co and 1 Si", "the_last_copy's_wavenumbers_cm-1": "67 126 194 360 393 568 888 1019 1103 1308 1377 1419 2870 2933 2974", "structure_Å": "C 3.12 4.02 1.20; C 3.45 4.02 2.63; C 2.58 7.76 1.19; C 1.89 7.24 2.43; C 6.56 0.63 1.15; C 6.28 1.01 2.56"}}, {"copies": 4, "per_nm²": 3.6, "mean_of_all_copies_eV": {"rev-vdW-DF2": 2.31, "r²SCAN+rVV10": 2.52, "optB88-vdW": 2.28, "RPBE": 2.93}, "in_rev-vdW-DF2": {"copies_by_their_bonds": {"C to 1 Co and 2 Si": 2, "C to 1 Co and 1 Si": 2}, "bonds_to_the_slab_Å": {"C–Co": "1.81 to 2.04", "C–Si": "1.84 to 1.90"}, "to_the_nearest_other_copy_Å": "3.19 to 3.69", "mean_bader_charge_e": -1.18, "work_function_eV": 4.04, "largest_move_of_a_slab_atom_Å": 1.29, "the_last_copy_is_bonded": "C to 1 Co and 2 Si", "the_last_copy's_wavenumbers_cm-1": "161 182 238 367 386 607 991 1018 1057 1343 1410 1425 2885 2937 2943", "structure_Å": "C 4.52 4.30 1.23; C 3.82 3.69 2.42; C 2.90 7.05 1.27; C 2.38 7.28 2.65; C 6.46 0.72 1.19; C 6.29 0.96 2.63; C 6.18 7.09 1.20; C 6.42 7.98 2.40"}}, {"copies": 5, "per_nm²": 4.5, "mean_of_all_copies_eV": {"rev-vdW-DF2": 2.34, "r²SCAN+rVV10": 2.55, "optB88-vdW": 2.32, "RPBE": 2.96}, "in_rev-vdW-DF2": {"copies_by_their_bonds": {"C to 1 Co and 2 Si": 3, "C to 1 Co and 1 Si": 1, "C to 2 Co and 2 Si": 1}, "bonds_to_the_slab_Å": {"C–Co": "1.82 to 2.10", "C–Si": "1.82 to 2.19"}, "to_the_nearest_other_copy_Å": "3.25 to 3.99", "mean_bader_charge_e": -1.33, "work_function_eV": 3.99, "largest_move_of_a_slab_atom_Å": 1.4, "the_last_copy_is_bonded": "C to 1 Co and 2 Si", "the_last_copy's_wavenumbers_cm-1": "154 179 247 352 381 616 990 1027 1074 1344 1415 1426 2888 2935 2945", "structure_Å": "C 2.23 7.60 1.09; C 2.08 7.56 2.59; C 4.51 4.05 1.12; C 4.32 4.24 2.56; C 7.56 1.05 0.47; C 7.54 1.57 1.90; C -2.48 7.03 1.25; C -2.72 7.94 2.44; C -0.83 4.23 1.25; C -0.19 3.59 2.45"}}, {"copies": 6, "per_nm²": 5.4, "mean_of_all_copies_eV": {"rev-vdW-DF2": 2.3, "r²SCAN+rVV10": 2.51, "optB88-vdW": 2.26, "RPBE": 2.99}, "in_rev-vdW-DF2": {"copies_by_their_bonds": {"C to 1 Co and 2 Si": 4, "C to 1 Co and 1 Si": 1, "C to 2 Co and 2 Si": 1}, "bonds_to_the_slab_Å": {"C–Co": "1.91 to 2.11", "C–Si": "1.79 to 2.37"}, "to_the_nearest_other_copy_Å": "3.03 to 3.71", "mean_bader_charge_e": -1.35, "work_function_eV": 4.07, "largest_move_of_a_slab_atom_Å": 1.49, "the_last_copy_is_bonded": "C to 2 Co and 2 Si", "the_last_copy's_wavenumbers_cm-1": "173 190 247 287 344 534 990 991 1105 1337 1409 1415 2886 2937 2963", "structure_Å": "C -0.84 4.16 1.18; C -0.20 3.52 2.39; C 5.36 7.01 1.25; C 5.08 7.88 2.46; C -2.70 6.81 1.53; C -2.54 7.82 2.66; C 0.70 6.76 0.92; C 1.36 6.58 2.28; C 6.84 4.18 1.20; C 7.40 3.47 2.41; C 3.75 1.05 0.59; C 3.74 1.59 2.00"}}, {"copies": 7, "per_nm²": 6.3, "mean_of_all_copies_eV": {"rev-vdW-DF2": 2.29, "r²SCAN+rVV10": 2.5, "optB88-vdW": 2.25, "RPBE": 3.03}, "in_rev-vdW-DF2": {"copies_by_their_bonds": {"C to 1 Co and 2 Si": 5, "C to 2 Co and 2 Si": 2}, "bonds_to_the_slab_Å": {"C–Co": "1.99 to 2.29", "C–Si": "1.83 to 2.31"}, "to_the_nearest_other_copy_Å": "3.06 to 3.28", "mean_bader_charge_e": -1.43, "work_function_eV": 3.98, "largest_move_of_a_slab_atom_Å": 1.14, "the_last_copy_is_bonded": "C to 2 Co and 2 Si", "the_last_copy's_wavenumbers_cm-1": "188 204 244 305 339 606 975 993 1030 1338 1409 1413 2898 2947 2973", "structure_Å": "C 1.90 7.01 1.14; C 2.06 7.88 2.38; C 1.23 0.85 1.12; C 1.82 0.24 2.38; C -1.38 6.81 1.31; C -1.39 7.53 2.65; C 6.56 2.80 0.59; C 7.14 2.39 1.95; C -0.11 3.60 1.21; C -0.32 4.08 2.64; C 3.20 3.37 1.44; C 3.21 4.06 2.80; C 6.62 6.02 0.46; C 6.03 5.86 1.86"}}, {"copies": 8, "per_nm²": 7.2, "mean_of_all_copies_eV": {"rev-vdW-DF2": 2.33, "r²SCAN+rVV10": 2.57, "optB88-vdW": 2.28, "RPBE": 3.07}, "in_rev-vdW-DF2": {"copies_by_their_bonds": {"C to 1 Co and 2 Si": 7, "C to 2 Co and 1 Si": 1}, "bonds_to_the_slab_Å": {"C–Co": "1.94 to 2.12", "C–Si": "1.84 to 1.95"}, "to_the_nearest_other_copy_Å": "2.96 to 3.33", "mean_bader_charge_e": -1.41, "work_function_eV": 3.94, "largest_move_of_a_slab_atom_Å": 1.52, "the_last_copy_is_bonded": "C to 2 Co and 1 Si", "the_last_copy's_wavenumbers_cm-1": "180 257 265 372 420 462 958 977 1104 1332 1409 1419 2928 2971 2996", "structure_Å": "C 2.15 7.16 0.98; C 1.65 7.14 2.42; C -0.91 4.23 1.28; C -0.26 3.66 2.52; C 3.20 4.31 1.21; C 3.54 3.82 2.60; C 5.28 6.91 1.28; C 5.25 7.62 2.62; C -2.73 7.01 1.22; C -2.70 7.92 2.45; C 6.79 4.31 1.25; C 7.31 4.21 2.67; C 5.22 1.41 1.13; C 5.32 1.04 2.60; C 8.05 0.57 0.94; C 8.43 0.77 2.38"}}, {"copies": 9, "per_nm²": 8.1, "mean_of_all_copies_eV": {"rev-vdW-DF2": 2.33, "r²SCAN+rVV10": 2.55, "optB88-vdW": 2.28, "RPBE": 3.12}, "in_rev-vdW-DF2": {"copies_by_their_bonds": {"C to 1 Co and 2 Si": 8, "C to 1 Co; C to 2 Co and 2 Si; H to 1 Co": 1}, "bonds_to_the_slab_Å": {"C–Co": "2.02 to 2.19", "C–Si": "1.84 to 1.99", "H–Co": "1.70"}, "to_the_nearest_other_copy_Å": "2.65 to 3.34", "mean_bader_charge_e": -1.49, "work_function_eV": 3.84, "largest_move_of_a_slab_atom_Å": 1.32, "the_last_copy_is_bonded": "C to 1 Co and 2 Si", "the_last_copy's_wavenumbers_cm-1": "173 224 239 323 481 693 945 998 1023 1332 1414 1421 2892 2951 2981", "structure_Å": "C 6.61 5.95 0.25; C 5.99 6.57 1.46; C 9.04 1.02 1.21; C 9.65 0.36 2.44; C -0.14 3.53 1.34; C -0.13 4.15 2.73; C 3.13 3.58 1.36; C 3.25 4.24 2.74; C 1.81 6.96 1.20; C 1.99 7.51 2.61; C -1.54 6.81 1.25; C -1.70 7.31 2.68; C 1.30 0.89 1.10; C 1.84 0.26 2.37; C 4.95 1.00 1.21; C 5.58 0.63 2.53; C 8.14 3.97 1.12; C 7.66 3.90 2.57"}}], "denser_layers": "With 10 copies PET-MAD's relaxations left no such layer: two copies came within bonding distance (26 starts); one of the slab's atoms left its site (6 starts). DFT didn't try that count. So the last row is where the search ended, and a real layer may saturate before or after it.", "unevenness": "In rev-vdW-DF2 these counts lie above patches of a thinner and a denser layer: 2 (0.29 eV a cell), 3 (0.27 eV a cell), 5 (0.23 eV a cell). Either the copies gather into islands, or the denser layer rebuilds the face, or the cell or the search missed a lower arrangement.", "whether_the_methods_agree_on_further_copies": {"margin_eV": 0.05, "on_each_member's_sign": {"agree": 2, "disagree": 0}, "on_each_pair's_order": {"agree": 1, "disagree": 0}}, "doubts": ["Some of these results are doubtful; see the notes after them."], "notes_on_the_results": {"doubts": ["With 3, 4, 5, 6, 7, 8, 9 in the cell, atoms of the slab move by up to 1.5 Å, which the listed structures don't show. So those energies include a lifting of atoms or a rebuilding of the face, which wasn't searched for itself. They can lie several eV a cell above the lowest, so no further copy's energy is listed between such a row and the next."]}, "run_times": ["a search for a fragment's layers with the learned potential PET-MAD (158 atoms): 2,855 s on 16 vCPUs (AMD EPYC).", "anneals by molecular dynamics, and relaxations with a learned potential, and not DFT, 9 runs (113 to 153 atoms): 88 to 120 s each on one shared H100.", "relaxations with a learned potential, and not DFT, 9 runs (113 to 153 atoms): 1 to 2 s each on one shared H100.", "rev-vdW-DF2 relaxation of a slab in our DFT code, 37 runs (108 to 153 atoms): 32 to 341 s each on 16 vCPUs (AMD EPYC, Intel Xeon).", "rev-vdW-DF2 single point on a slab in our DFT code, with a search for lower electronic states, 11 runs (108 to 153 atoms): 19 to 457 s each on 16 vCPUs (AMD EPYC).", "r²SCAN+rVV10 single point on a slab in our DFT code, with a search for lower electronic states, 10 runs (108 to 153 atoms): 115 to 322 s each on 16 vCPUs (AMD EPYC).", "optB88-vdW single point on a slab in our DFT code, with a search for lower electronic states, 10 runs (108 to 153 atoms): 45 to 84 s each on 16 vCPUs (AMD EPYC).", "RPBE single point on a slab in our DFT code, with a search for lower electronic states, 10 runs (108 to 153 atoms): 34 to 57 s each on 16 vCPUs (AMD EPYC).", "rev-vdW-DF2 force constants of an adsorbate by finite differences in our DFT code, 9 runs (113 to 153 atoms): 505 to 708 s each on 16 vCPUs (AMD EPYC)."]}